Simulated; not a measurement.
{"formula": "Sr2ZnRuO6", "space_group": "P2_1/c", "property": "orbital make-up of the electronic states", "method": {"name": "r²SCAN, with Löwdin's projections of the states", "program": "our DFT code", "known_error": "In our tests on 61 crystals, our DFT code and VASP agreed within 0.05 eV on a centre and 1 point on a share nine times in ten, but another choice of orbitals often changes a share by 10 to 60% of itself, and typically moves a centre by 0.1 eV, or by 0.3 for an early metal's d and 0.7 for a metal's p."}, "notes": ["Our DFT code projects the states on free atoms' orbitals, made orthogonal by Löwdin's method, and our own script averages over energy, so counts and shares are approximate.", "A shell's centre is the mean energy of the middle 80% of its filled states, over all its element's atoms, and its marks are the means around their 10% and 90% points. Its count includes its share of the bonds, so a formally empty shell has one too.", "What a shell has below the lowest energy that is counted, as in the 2s bands of N, O and F, is left out, so its count can be short.", "In our tests against measurement (in arXiv:1505.05245 and arXiv:2007.11150), r²SCAN put the d states of Zn and Cd 1.6 to 3.2 eV too high.", "Energies are from the Fermi level, and states are counted down to −12 eV, or −17 for Zn 3d. A shell may have gaps between its marks, so its centre is a mean and needn't be a level. Weight in a distant band can pull a mark far out, and the centre too.", "Densities of states are of both spins, and are converged to about 5%, except beside narrow peaks and in dips. Those at the Fermi level are averaged over about 0.1 eV, so beside a steep edge they take in its tail.", "The rest of the states lies in shells that aren't named, such as most elements' outer s, or in no orbital, as between the atoms. Most metals' empty p shells aren't projected on, so their neighbours' counts and shares take in part of that weight.", "The empty d shell of Sr is projected on for the shares, and not for the counts.", "The d shell of Sr is wide enough to take in part of the neighbours' states, so its weight at the Fermi level can be too high.", "The remaining notes are on the crystal's structure and ground state.", "Without a U, r²SCAN can turn an insulating oxide or halide with moments into a metal.", "r²SCAN can give a metal moments that are too large, or that the real one lacks, and can choose the wrong order."], "caution": "The crystal's structure or ground state is in some doubt; see the notes after the results.", "structure": {"cell": {"a": 5.594, "b": 5.559, "c": 9.647, "beta": 125.36}, "sites": [["Sr", "4e", 0.2519, 0.0161, 0.7496], ["Zn", "2a", 0, 0, 0], ["Ru", "2d", 0.5, 0, 0.5], ["O", "4e", 0.2103, 0.004, 0.2592], ["O", "4e", 0.2643, 0.72, 0.0257], ["O", "4e", 0.3073, 0.2369, 0.0252]], "relaxed_in": "r²SCAN", "starting_structure": "a calculated one from the Open Quantum Materials Database"}, "values": {"filled_shells": {"Zn 3d": {"electrons_per_atom": 9.9, "centre_eV": -4.87, "lower_mark_eV": -6.0, "upper_mark_eV": -2.4}, "Ru 4d": {"electrons_per_atom": 5.4, "centre_eV": -4.87, "lower_mark_eV": -6.6, "upper_mark_eV": -0.6}, "O 2p": {"electrons_per_atom": 5.1, "centre_eV": -2.77, "lower_mark_eV": -5.9, "upper_mark_eV": -0.9}}, "states_at_the_fermi_level_per_eV_per_atom": 0.47, "mean_states_per_eV_per_atom_in_ranges_from_the_fermi_level": {"−1.5 to 0 eV": 0.66, "−0.3 to 0 eV": 0.45, "0 to 0.3 eV": 0.33, "0 to 1.5 eV": 0.26}, "shares_at_the_fermi_level_percent": {"O 2p": 56, "Ru 4d": 37, "Sr 4d": 3, "Zn 3d": 1, "the rest": 3}, "states_at_the_fermi_level_per_eV_per_atom_of_its_element": {"Sr 4d": 0.072, "Zn 3d": 0.024, "Ru 4d": 1.75, "O 2p": 0.44}}, "ground_state": {"method": "r²SCAN", "program": "our DFT code", "energy_above_hull_meV_per_atom": 10, "magnetic_order": "ferromagnetic"}, "notes_on_the_results": {"notes": ["Within 1.5 eV of the Fermi level the density of states, per eV and atom and averaged over about 0.1 eV, is highest (1.17) at −1.25 eV. It stays above half of that from −2.93 to −0.78 eV, which reaches beyond those 1.5 eV. Unaveraged, it is under 0.002, as in a gap or a very light band, from about +0.32 to +0.67 eV.", "The remaining notes are on the crystal's structure and ground state.", "The ground state leaves out spin–orbit coupling, which is strong on Ru, and can change or remove the moments, and with them the order and any gap."]}, "run_times": {"this_property": ["Our DFT code, r²SCAN single point with density of states, 2 runs (20 atoms, 245 k-points, 1,296-point k-mesh for the density of states, spin-polarised): 2.3 to 2.5 min each on 16 vCPUs (AMD EPYC).", "Of these, the runs added for the analysis of the shells (methods run: r²SCAN) used 40 vCPU-minutes.", "Of these, the runs added for the analysis of the Fermi level (methods run: r²SCAN) used 37 vCPU-minutes.", "A calculation may also rest on runs that weren't added for it."]}}